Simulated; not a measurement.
{"formula": "YAu2Zn9", "space_group": "I4_1/amd", "property": "orbital make-up of the electronic states", "method": {"name": "r²SCAN, with Löwdin's projections of the states", "program": "our DFT code", "known_error": "In our tests on 61 crystals, our DFT code and VASP agreed within 0.05 eV on a centre and 1 point on a share nine times in ten, but another choice of orbitals often changes a share by 10 to 60% of itself, and typically moves a centre by 0.1 eV, or by 0.3 for an early metal's d and 0.7 for a metal's p."}, "notes": ["Our DFT code projects the states on free atoms' orbitals, made orthogonal by Löwdin's method, and our own script averages over energy, so counts and shares are approximate.", "A shell's centre is the mean energy of the middle 80% of its filled states, over all its element's atoms, and its marks are the means around their 10% and 90% points. Its count includes its share of the bonds, so a formally empty shell has one too.", "In our tests against measurement (in arXiv:1505.05245 and arXiv:2007.11150), r²SCAN put the d states of Zn and Cd 1.6 to 3.2 eV too high.", "Energies are from the Fermi level, and states are counted down to −12 eV, or −17 for Y 4d and Zn 3d. A shell may have gaps between its marks, so its centre is a mean and needn't be a level. Weight in a distant band can pull a mark far out, and the centre too.", "Densities of states are of both spins, and are converged to about 5%, except beside narrow peaks and in dips. Those at the Fermi level are averaged over about 0.1 eV, so beside a steep edge they take in its tail.", "The d shell of Y is wide enough to take in part of the neighbours' states, so its weight in the filled states and at the Fermi level can be too high.", "These states are calculated without spin–orbit coupling, which would split Au 5d."], "caution": "Some of these results are doubtful; see the notes after them.", "structure": {"origin_choice": 2, "cell": {"a": 10.598, "c": 6.838}, "sites": [["Y", "4a", 0, 0.75, 0.125], ["Au", "8d", 0, 0, 0.5], ["Zn", "4b", 0, 0.25, 0.375], ["Zn", "32i", 0.121, 0.0421, 0.172]], "relaxed_in": "r²SCAN", "starting_structure": "a calculated one from the Alexandria database"}, "values": {"filled_shells": {"Y 4d": {"electrons_per_atom": 2.8, "centre_eV": -2.14, "lower_mark_eV": -6.8, "upper_mark_eV": -0.3}, "Au 5d": {"electrons_per_atom": 9.8, "centre_eV": -5.4, "lower_mark_eV": -7.6, "upper_mark_eV": -4.1}, "Zn 3d": {"electrons_per_atom": 10.0, "centre_eV": -7.67, "lower_mark_eV": -8.3, "upper_mark_eV": -6.9}}, "states_at_the_fermi_level_per_eV_per_atom": 0.23, "mean_states_per_eV_per_atom_in_ranges_from_the_fermi_level": {"−1.5 to 0 eV": 0.35, "−0.3 to 0 eV": 0.25, "0 to 0.3 eV": 0.19, "0 to 1.5 eV": 0.22}, "shares_at_the_fermi_level_percent": {"Y 4d": 29, "Au 5d": 4, "Zn 3d": 2, "the rest": 65}, "states_at_the_fermi_level_per_eV_per_atom_of_its_element": {"Y 4d": 0.81, "Au 5d": 0.049, "Zn 3d": 0.005}}, "ground_state": {"method": "r²SCAN", "program": "our DFT code", "energy_above_hull_meV_per_atom": 0, "magnetic_order": "none"}, "notes_on_the_results": {"notes": ["Within 1.5 eV of the Fermi level the density of states, per eV and atom and averaged over about 0.1 eV, is highest (0.51) at −0.75 eV. It stays above half of that from −1.93 to −0.18 eV, which reaches beyond those 1.5 eV. Within 1.5 eV of the Fermi level it is lowest (0.18) at +0.25 eV.", "The rest of the states lies in shells that aren't named, such as most elements' outer s, or in no orbital, as between the atoms. At the Fermi level it is so large that the named shells are a poor description. Most metals' empty p shells aren't projected on, so their neighbours' counts and shares take in part of that weight."]}, "run_times": {"this_property": ["Our DFT code, r²SCAN single point with density of states (24 atoms, 6×6×6 k-mesh, 12×12×12 k-mesh for the density of states): 1.9 min on 16 vCPUs (Intel Xeon)."]}}